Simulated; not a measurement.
{"formula": "Ge7Si9", "space_group": "P1", "property": "Bader charges", "method": {"name": "r²SCAN, with Bader's analysis of the density", "program": "our DFT code", "known_error": "In our tests on over 100 crystals, our DFT code's and VASP's mean charges of an element differed by 0.01 e in the median, and by about 0.3 e at most, in perchlorates, where our DFT code's match a calculation with all the electrons."}, "notes": ["Sites are numbered by element in the order of the structure's list, and are given only where an element's atoms differ by 0.05 e or more.", "A Bader charge is not an oxidation state: in a salt it's usually smaller, and in an alloy it also counts how the atoms share the space.", "Our own script averages the atoms' charges, and gives any maximum of the density on a bond between two like atoms of a non-metal or metalloid to those atoms."], "values": {"mean_charges_e": {"Ge": -0.21, "Si": 0.16}, "charges_of_unlike_sites_e": {"Ge1": -0.26, "Ge2": -0.19, "Ge3": -0.27, "Ge4": -0.1, "Ge5": -0.09, "Ge6": -0.18, "Ge7": -0.35, "Ge8": -0.1, "Ge9": -0.27, "Ge10": -0.27, "Ge11": -0.18, "Ge12": -0.29, "Ge13": -0.19, "Ge14": -0.19, "Si1": 0.11, "Si2": 0.17, "Si3": 0.27, "Si4": 0.09, "Si5": 0.18, "Si6": 0.02, "Si7": 0.01, "Si8": 0.18, "Si9": 0.09, "Si10": 0.26, "Si11": 0.18, "Si12": 0.18, "Si13": 0.1, "Si14": 0.17, "Si15": 0.36, "Si16": 0.11, "Si17": 0.26, "Si18": 0.17}, "mean_basin_volumes_Å3": {"Ge": 22.8, "Si": 19.9}}, "structure": {"cell": {"a": 7.827, "b": 7.83, "c": 11.069, "alpha": 89.99, "beta": 89.99, "gamma": 90}, "sites": [["Ge", "1a", 0, 0, 0], ["Ge", "1a", 0.0001, 0.004, 0.4937], ["Ge", "1a", 0.0028, 0.5059, 0.4951], ["Ge", "1a", 0.2485, 1, 0.6246], ["Ge", "1a", 0.2507, 0.2586, 0.7467], ["Ge", "1a", 0.4951, 0.2587, 0.3729], ["Ge", "1a", 0.4982, 0.7546, 0.8748], ["Ge", "1a", 0.4992, 0.0001, 0.4965], ["Ge", "1a", 0.502, 0.2548, 0.8774], ["Ge", "1a", 0.7468, 0.5058, 0.6237], ["Ge", "1a", 0.7507, 0.0039, 0.6263], ["Ge", "1a", 0.7504, 0.5097, 0.1217], ["Ge", "1a", 0.7522, 0.2531, 0.2472], ["Ge", "1a", 0.9972, 0.2586, 0.8746], ["Si", "1a", 0.0008, 0.751, 0.8724], ["Si", "1a", 0.0026, 0.5092, 0.9985], ["Si", "1a", 0.0035, 0.2551, 0.3702], ["Si", "1a", 0.2469, 0.2556, 0.2448], ["Si", "1a", 0.247, 0.751, 0.7492], ["Si", "1a", 0.2487, 0.5059, 0.1231], ["Si", "1a", 0.2503, 0.754, 0.2471], ["Si", "1a", 0.2521, 0.5096, 0.622], ["Si", "1a", 0.2521, 0.0039, 0.1254], ["Si", "1a", 0.4966, 0.5058, 0.0009], ["Si", "1a", 0.4966, 0.5096, 0.4977], ["Si", "1a", 0.499, 0.0035, 0.0024], ["Si", "1a", 0.499, 0.7513, 0.3705], ["Si", "1a", 0.7468, 0.0003, 0.1243], ["Si", "1a", 0.7486, 0.2559, 0.7493], ["Si", "1a", 0.7486, 0.7565, 0.2494], ["Si", "1a", 0.7522, 0.7536, 0.7515], ["Si", "1a", 0.9999, 0.7548, 0.3681]], "relaxed_in": "r²SCAN", "starting_structure": "a calculated one from the Open Quantum Materials Database"}, "ground_state": {"method": "r²SCAN", "program": "our DFT code", "energy_above_hull_meV_per_atom": 9, "magnetic_order": "none"}, "notes_on_the_results": {"notes": ["The remaining notes are on the crystal's structure and ground state.", "At its size, the gap in r²SCAN is typically 20 to 40% too narrow, by our tests, and can be under half the real one."]}, "run_times": {"this_property": ["Our DFT code, r²SCAN single point with Bader charges (32 atoms, 64 k-points): 76 s on 16 vCPUs (AMD EPYC)."]}}